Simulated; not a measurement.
{"formula": "SrIrGe", "space_group": "P4/nmm", "property": "relaxed structure and formation energy", "method": {"name": "r²SCAN+rVV10", "program": "dft", "known_error": "On layered crystals in our tests, it missed measured formation enthalpies by 0.08 eV per atom and volumes by 1.9% on average. Its competing phases and elements may have used any of our builds. Put on one zero, their energies agreed within 0.13 meV per atom in nine of ten, but about one magnetic run in fifty ended in another state."}, "notes": ["A learned potential took the relaxation's first steps, and DFT finished it. No distortion of lower symmetry was looked for, except any that an order of spins or orbitals brings, so the crystal may be unstable against one.", "In our tests the cohesive energies of 22 transition metals missed by 0.4 eV per atom on average, and a compound carries its elements' errors in proportion.", "The states at the Fermi level are averaged over about 0.1 eV."], "caution": "Some of these results are doubtful; see the notes after them.", "structure": {"origin_choice": 2, "cell": {"a": 4.167, "c": 8.274}, "sites": [["Sr", "2c", 0.25, 0.25, 0.3107], ["Ir", "2a", 0.75, 0.25, 0], ["Ge", "2c", 0.25, 0.25, 0.8377]], "relaxed_in": "r²SCAN+rVV10", "before_relaxation": {"source": "a calculated one from the Alexandria database", "space_group": "P4/nmm", "origin_choice": 2, "cell": {"a": 4.215, "c": 8.306}, "sites": [["Sr", "2c", 0.25, 0.25, 0.3118], ["Ir", "2a", 0.75, 0.25, 0], ["Ge", "2c", 0.25, 0.25, 0.8357]]}}, "values": {"formation_energy_eV_per_atom": -0.651, "cohesive_energy_eV_per_atom": 5.19, "band_gap_eV": 0.0, "states_at_fermi_level_per_eV_per_atom": 0.4, "unenhanced_sommerfeld_coefficient_mJ_per_K2_per_mol_of_atoms": 0.94, "density_g_per_cm3": 8.15, "volume_Å3_per_atom": 23.95, "magnetic_order": "antiferromagnetic", "kind_of_order_is_decided_in_this_method": true, "net_moment_μB_per_formula_unit": 0.0, "dimensions_of_bonding": 2, "is_polar": false, "nearest_neighbours_Å": {"Ir–Ge": 2.48, "Sr–Ge": 3.19}, "neighbours": {"Sr": "4 Ge at 3.19 Å and 4 Ir at 3.31 Å", "Ir": "4 Ge at 2.48 Å, 4 Ir at 2.95 Å and 4 Sr at 3.31 Å", "Ge": "4 Ir at 2.48 Å and 4 Sr at 3.19 Å"}, "shortest_distances_of_other_pairs_Å": {"Ge–Ge": 3.99}, "energy_above_hull_meV_per_atom": null}, "notes_on_the_results": {"notes": ["Relaxing this order promised next to no gain, so its structure is the one that was relaxed without spin.", "The energy above the hull has no value, since the competing phases weren't searched for spins that no one atom holds, which could lower them too. Nor were the elements, so the formation energy may be too low. The crystal's state without spin lies at least 17 meV per atom above the hull, by our list of measured and predicted phases in the same method, and perhaps much more.", "The strongest bonds, judged by their lengths, form layers, and the shortest contact between those is Sr–Sr at 4.30 Å.", "The formation energy is relative to fcc Sr (ferromagnetic in r²SCAN+rVV10, unlike the real metal; the moments lower that metal by about 8 meV per Sr atom), fcc Ir and diamond Ge.", "The spin density's absolute value adds up to 0.24 μB per formula unit, and the moments within atomic spheres, without their signs, to 0.03. Before it's relaxed, this state lies 2.1 meV per atom below the one without spin, and 2.0 on a finer k-mesh. Another pattern of the spins is too close in energy to rank, so the pattern is in doubt, and with it the bands near the Fermi level. DFT often gives a metal weak moments that the real one lacks, so this one's may not be real.", "Its bands and formation energy have no values with spin–orbit coupling, since the run with it ended with other moments than the run without, which may or may not be the coupling's doing. Those runs have no gap, with the coupling or without it.", "The Sr–Sr contact of 4.30 Å isn't counted as a bond, but is at most 5% longer than the bonds in Sr metal, so the crystal's bonding may well be three-dimensional after all."]}, "run_times": {"relaxation_and_ground_state": ["The learned potential PET-MAD, first guess at the structure, which DFT may not use (6 atoms): 15 s on 4 vCPUs (AMD EPYC).", "r²SCAN+rVV10 single point, 8 runs (6 atoms): from 6 s (216 k-points, light settings) to 16 s (576 k-points) on 4 vCPUs (AMD EPYC), summing to 96 s.", "r²SCAN+rVV10 single point, 4 runs (12 atoms, spin-polarised, light settings): from 8 s to 32 s (both of those: 144 k-points) on 16 vCPUs (AMD EPYC), summing to 67 s.", "r²SCAN+rVV10 relaxation, 2 runs (6 atoms, 294 k-points): 10 s (2 steps) and 22 s (7 steps) on 4 vCPUs (AMD EPYC).", "r²SCAN+rVV10 single point, 19 runs: from 12 s (6 atoms, 128 k-points, light settings) to 2.8 min (12 atoms, 288 k-points, spin-polarised) on 4 vCPUs (Intel Xeon), summing to 18 min.", "r²SCAN+rVV10 single point with band energies (12 atoms, 288 k-points, bands at 102 k-points, spin-polarised): 1.9 min on 4 vCPUs (Intel Xeon).", "r²SCAN+rVV10 single point with density of states (12 atoms, 98 k-points, 784-point k-mesh for the density of states, spin-polarised): 65 s on 4 vCPUs (Intel Xeon).", "r²SCAN+rVV10+SOC single point with density of states (12 atoms, 98 k-points, 784-point k-mesh for the density of states): 5.9 min on 16 vCPUs (Intel Xeon).", "Together these used 3.4 vCPU-hours."]}}